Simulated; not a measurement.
{"formula": "Ag2AuGa8", "space_group": "C2/m", "property": "plasma frequency and Fermi velocity", "method": {"name": "r²SCAN", "program": "The DFT code and BoltzTraP2 26.3.1", "known_error": "In our tests on 28 metals, its plasma frequencies missed the measured ones by 13% in the median and were mostly too high, most of all in the magnets Fe and FeSn, at 1.7 and 2.6 times the measured."}, "notes": ["BoltzTraP2 interpolated the bands from 5930 irreducible k-points. The sums over the Fermi surface are at 300 K, without spin–orbit coupling. The plasma frequency is Drude's, unscreened. All electrons are taken to have one mean free path λ, which isn't calculated. Correlations that make electrons heavier are left out."], "caution": "The crystal's structure or ground state is in some doubt; see the notes after the results.", "values": {"plasma_frequency_eV": 6.04, "rms_fermi_velocity_1e5_m_per_s": 9.38, "resistivity_times_mean_free_path_1e-16_ohm_m2": 13.4, "lowest_plasma_frequency_eV": 5.08, "highest_plasma_frequency_eV": 7.01, "resistivity_times_mean_free_path_along_best_axis_1e-16_ohm_m2": 10.7, "resistivity_times_mean_free_path_along_worst_axis_1e-16_ohm_m2": 17.2}, "structure": {"cell": {"a": 13.646, "b": 4.289, "c": 7.312, "beta": 107.48}, "sites": [["Ag", "4i", 0.3965, 0, 0.3796], ["Au", "2a", 0, 0, 0], ["Ga", "4i", 0.0576, 0, 0.3737], ["Ga", "4i", 0.1746, 0, 0.8753], ["Ga", "4i", 0.2643, 0, 0.6023], ["Ga", "4i", 0.3823, 0, -0.0376]], "relaxed_in": "r²SCAN", "starting_structure": "a calculated one from the Alexandria database"}, "ground_state": {"method": "r²SCAN", "program": "dft", "energy_above_hull_meV_per_atom": 105, "magnetic_order": "none"}, "notes_on_the_results": {"notes": ["The plasma frequency is 7.01 eV at 15° from a, 5.87 along b and 5.08 at 15° from the normal to the ab plane, with a root mean square of 6.04. On their own k-mesh, these sums have 0.29 states per eV and atom at the Fermi level.", "The resistivity times λ is 10.7 × 10⁻¹⁶ Ω m² at 14° from a, 14.0 along b and 17.2 at 14° from the normal to the ab plane, with a harmonic mean of 13.4.", "The remaining notes are on the crystal's structure and ground state.", "The crystal's relaxation moved far from the starting structure.", "Started from a learned potential's guess instead, DFT relaxes the crystal into another form, with space group Immm and 18.50 Å³ per atom, which is 8 meV per atom lower, and which the energy above the hull doesn't count."]}, "run_times": {"this_property": ["r²SCAN single point with band energies, 14 runs (11 atoms, 225 k-points): from 18 s (bands at 121 k-points) to 71 s (bands at 1,186 k-points) on 16 vCPUs, summing to 10 min.", "BoltzTraP2, band interpolation and Boltzmann transport, 4 runs (11 atoms, 7 bands): from 11 s (299 irreducible k-points) to 30 s (2,101 irreducible k-points) on 4 vCPUs (Intel Xeon), summing to 68 s.", "BoltzTraP2, band interpolation and Boltzmann transport (11 atoms, 7 bands, 5,930 irreducible k-points): 85 s on 32 vCPUs (AMD EPYC).", "Together these used 3.6 vCPU-hours."]}}